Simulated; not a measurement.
{"subject": "A step of wet etching: the Si–Ge bond of Si(GeH₃)(OH)₂–GeH₃, attacked in water by H₂O₂ with HCl, as an oxidant, with 3 further water molecules", "context": "The cluster is a free molecule that stands for one site of SiGe, with no lattice to hold it. The etchant is met in the SC-2 clean. Clusters and etchants are crossed systematically, so this needn't be a workable etch, and one step's rate isn't a film's etch rate.", "cluster_smiles": "O[Si:1](O)([GeH3])[GeH3:2]", "etchant_smiles": "[OH:3][OH:4].Cl", "numbered_atoms": "1 is the centre, 2 leaves it, and 3 or an atom like it attacks, and parts from 4. Protons on N, O, S and halogens are free to move, so the names are of the starting forms.", "total_charge": 0, "method": {"search": "A learned potential (OrbMol-v2), with a correction for the solvent that we fitted to DFT, searched at random for the complexes, intermediates and saddles, with protons passing directly or by way of the other molecules. It kept only paths on which the named etchant breaks the named bond, though a water may bind the centre too, and which leave the cluster's other bonds whole. So an attack by another of the molecules, on another bond or on a capping group may be faster. Most of that search ran on a quicker network that we taught to copy the potential, which then refined the lowest. All structures are closed shells, so no path by way of radicals, or of the solid's own electrons and holes, was searched.", "structures_and_vibrations": "B3LYP-D4 in PySCF, in a C-PCM continuum of water with SMD's radii (but at least 2 Å for metals), then converged the lowest candidates, followed each saddle downhill to both its ends by relaxations in short steps, and gave the vibrations, by differences of its forces. Its basis is def2-SVP on H to F, and def2-TZVP on heavier atoms without the main groups' f functions, with diffuse functions on N, chalcogens and halogens. Every structure, vibration and energy here is from DFT or beyond. ", "energies": "Final energies are single points by PySCF, in the def2-TZVPD basis with density fitting, in SMD's continuum of water at 25 °C, with SMD18's radii for Br and I and at least 2 Å for each metal. Elements past Kr have def2's scalar-relativistic core potentials, and there is no other relativity, no spin–orbit coupling and no counterpoise correction. The second continuum is C-PCM, with 1.2 times the van der Waals radii (1.32 Å for H, and at least 2.4 Å for metals) and no surface tensions. The values in a vacuum are on the same structures. There most ions with two or more negative charges don't bind their last electrons, which only the basis holds in. CCSD(T) is a composite estimate of its basis limit in a vacuum, with ωB97M-V's solvation energy added: Hartree–Fock in quadruple zeta, MP2's correlation extrapolated from triple and quadruple zeta (both by PySCF), and Psi4's DLPNO-CCSD(T) less its local MP2 in triple zeta, with its normal cut-offs, but for a tight one on pairs and looser ones on triples. The bases are jun-cc-pV(n+d)Z for H, B to F and Al to Cl, cc-pwCVnZ for the d block, and aug-cc-pwCVnZ less its highest diffuse shell for the heavier p block, with core potentials from Cu on. The d block's outer cores and the heavier p block's d shells are correlated, and other cores are frozen. On 14 small reactions of ours, the local approximation was 0.014 eV (0.6% of their mean size) from canonical CCSD(T) on average, and at most 0.04 eV (3%), and bound every complex a little too weakly.", "charges_and_bond_orders": "Charges, Wiberg's bond orders (both in intrinsic atomic orbitals) and frontier levels are ωB97M-V's in SMD. Atoms are numbered by their lines in that point's own structure, and angles are in degrees.", "free_energies": "A free energy adds to each method's energy the zero-point and thermal terms of a rigid rotor and harmonic oscillator, with Grimme's free-rotor entropy for soft modes, at 1 mol/L. Each state is the lowest arrangement that was found for it, with no symmetry number or entropy of conformers, so values are for one bond. Changes of conformer and of hydrogen bonds, the moves of protons away from an intermediate's centre or within the reactants' and products' complexes, and a metal's uptake of water are all taken to be fast.", "barriers_and_rates": "The barrier is the largest rise in free energy along the path, from the separate reactants, their complex, or any intermediate that is reached before that rise's top. B3LYP-D4, with estimated thermal terms, judges which minima off the path are so reached. But where such a minimum seemed deep enough to raise the barrier, and its way in lay within about 30 kJ/mol of that top, ωB97M-V at 25 °C settles it for all methods. Every method's barrier is along the path that is lowest by ωB97M-V, which needn't be its own lowest. Rates are Eyring's, with no tunnelling or recrossing. The continuum is that of pure water at 25 °C at every temperature, which is a rough stand-in for a hot or concentrated bath, and its own entropy is counted in the energy. Bringing molecules together costs a gas's entropy here, so a barrier from the separate reactants probably grows too fast with temperature, by roughly 15 kJ/mol in 100 K, and these rates give no reliable activation energy."}, "known_errors": "These calculations missed their check against measurements, in every method. On 31 measured rates of molecules in water, ωB97M-V's barriers are 13 kJ/mol (17%) off on average, which is over a hundredfold in rate. It orders 49 of 53 clearly different pairs of molecules' rates rightly, but its differences are about as far off as the measured ones are large. Against 19 etch rates of Si, Ge and their compounds, each taken as one site's barrier, it's 27 kJ/mol (30%) off, and orders only 16 of 21 clear pairs rightly, so it doesn't predict selectivities. Its 22 activation energies are 30 kJ/mol (51%) too low on average. No molecule tested an oxidation, fluoride's attack on Si, or any bond of Si or Ge but Si–O, and nothing tested HfO₂, ZrO₂, a low-k film or any III–V compound but AlN. For bonds of Ge, ωB97M-V rightly makes SiGe slower than Si in TMAH, but with a barrier 40 kJ/mol (46%) too high. That of Ge in H₂O₂ is 57 (83%) too high, which wrongly makes it slower than Si there, though it really etches far faster. In our oxidations by peroxides, ωB97M-V is on average 14 kJ/mol (about 12% of the barrier) above CCSD(T) at 100 highest saddles whose O–O is over 1.7 Å, by up to 49, but on average level with it at 292 shorter ones. So a barrier with a long O–O is probably too high, and its choice between two mechanisms with unlike O–O lengths is unreliable. The products' complex is the lowest oxidised form that was found, which may lie further steps beyond the last saddle. In our own tests, three new searches in place of the one, with an earlier and less thorough way of following them up, moved 102 barriers by 4 kJ/mol (6%) on average, 13 of them by over 10, and by at most 26. Converging and vibrating the structures again in a triple-zeta basis on every atom moved 21 smaller cases' barriers by 1.2 kJ/mol (1.4%) on average, and by at most 4. The forces leave out the grid's response. Adding it, on a finer grid, moved 34 structures' free energies by 0.3 kJ/mol on average (0.4% of a typical barrier), and by at most 3.", "separate_reactants": {"about": "The zero of every level is the cluster alone at 1 mol/L, and the etchant together with its waters at 1 mol/L, each in the continuum. That leaves out the coming together of Cl⁻, H₃O⁺ and H₂O₂ from a dilute bath, whose free energy is +42 kJ/mol by ωB97M-V at 1 mol/L, from three waters round each.", "cluster": {"centre": "Si2", "centre's_charge": 1.14, "centre's_neighbours": [{"atoms": "Si2–Ge5", "group": "GeH₃, which leaves", "length_ang": 2.399, "bond_order": 0.91, "charge": 0.15}, {"atoms": "Si2–O1", "group": "OH", "length_ang": 1.664, "bond_order": 0.75, "charge": -0.91, "hydrogen_bonds_accepted": 0, "angle_from_the_leaving_atom": 110}, {"atoms": "Si2–O3", "group": "OH", "length_ang": 1.664, "bond_order": 0.75, "charge": -0.91, "hydrogen_bonds_accepted": 0, "angle_from_the_leaving_atom": 110}, {"atoms": "Si2–Ge4", "group": "GeH₃", "length_ang": 2.386, "bond_order": 0.94, "charge": 0.19, "angle_from_the_leaving_atom": 115}], "highest_filled_eV": -9.09, "lowest_empty_eV": 0.843}, "etchant_with_its_waters": {"molecules": "H₂O₂ + Cl⁻ + H₃O⁺ + 2 H₂O", "highest_filled_eV": -9.955}}, "mechanism": "oxidation in several steps", "lowest_path_found": [{"point": "the reactants' complex", "molecules": "Ge₂SiH₈O₂ + H₂O₂ + Cl⁻ + H₃O⁺ + 2 H₂O", "free_energy_at_25_C_kJ_per_mol": {"ωB97M-V": 11.2, "PBE0-D3(BJ)": 4.7, "r²SCAN-D4": 5.5, "LC-ωPBE-D3(BJ)": 9.4, "ωB97M-V in C-PCM": 12.9}, "energy_without_thermal_terms_by_ωB97M-V_kJ_per_mol": -49.8, "centre": "Si2", "centre's_charge": 1.1, "centre's_neighbours": [{"atoms": "Si2–Ge5", "group": "GeH₃, which leaves", "length_ang": 2.392, "bond_order": 0.93, "charge": 0.18}, {"atoms": "Si2–O1", "group": "OH", "length_ang": 1.669, "bond_order": 0.74, "charge": -0.87, "hydrogen_bonds_accepted": 1, "angle_from_the_leaving_atom": 105}, {"atoms": "Si2–O3", "group": "OH", "length_ang": 1.662, "bond_order": 0.75, "charge": -0.88, "hydrogen_bonds_accepted": 1, "angle_from_the_leaving_atom": 110}, {"atoms": "Si2–Ge4", "group": "GeH₃", "length_ang": 2.393, "bond_order": 0.94, "charge": 0.18, "angle_from_the_leaving_atom": 117}], "imaginary_modes_counted_as_real_per_cm": ["15i"]}, {"point": "saddle 1", "what": "Between the two ends of its descents, Si2–O7 forms and H24 moves from O7 to O9.", "unstable_mode_per_cm": "336i", "that_mode_mostly_changes": ["O7–H24", "O9–H24"], "free_energy_at_25_C_kJ_per_mol": {"ωB97M-V": 55.8, "PBE0-D3(BJ)": 58.8, "r²SCAN-D4": 50.6, "LC-ωPBE-D3(BJ)": 58.0, "ωB97M-V in C-PCM": 56.9}, "energy_without_thermal_terms_by_ωB97M-V_kJ_per_mol": 2.3, "centre": "Si2", "centre's_charge": 1.09, "centre's_neighbours": [{"atoms": "Si2–Ge5", "group": "GeH₃, which leaves", "length_ang": 2.406, "bond_order": 0.9, "charge": 0.17}, {"atoms": "Si2–O1", "group": "OH", "length_ang": 1.673, "bond_order": 0.74, "charge": -0.88, "hydrogen_bonds_accepted": 1, "angle_from_the_leaving_atom": 118}, {"atoms": "Si2–O3", "group": "OH₂", "length_ang": 1.971, "bond_order": 0.36, "charge": -0.72, "hydrogen_bonds_accepted": 0, "angle_from_the_leaving_atom": 91}, {"atoms": "Si2–Ge4", "group": "GeH₃", "length_ang": 2.394, "bond_order": 0.92, "charge": 0.19, "angle_from_the_leaving_atom": 122}, {"atoms": "Si2–O7", "group": "O(O)", "length_ang": 1.881, "bond_order": 0.45, "charge": -0.45, "hydrogen_bonds_accepted": 1, "angle_from_the_leaving_atom": 88}], "other_changing_bonds": [{"atoms": "O7–H24", "length_ang": 1.268, "bond_order": 0.36}, {"atoms": "O9–H24", "length_ang": 1.158, "bond_order": 0.47}]}, {"point": "intermediate 1", "what": "an adduct", "molecules": "Ge₂SiH₁₀O₄ + Cl⁻ + H₃O⁺ + 2 H₂O", "free_energy_at_25_C_kJ_per_mol": {"ωB97M-V": 48.6, "PBE0-D3(BJ)": 51.8, "r²SCAN-D4": 46.1, "LC-ωPBE-D3(BJ)": 52.9, "ωB97M-V in C-PCM": 46.3}, "energy_without_thermal_terms_by_ωB97M-V_kJ_per_mol": -13.1, "centre": "Si2", "centre's_charge": 1.11, "centre's_neighbours": [{"atoms": "Si2–Ge5", "group": "GeH₃, which leaves", "length_ang": 2.408, "bond_order": 0.9, "charge": 0.18}, {"atoms": "Si2–O1", "group": "OH", "length_ang": 1.704, "bond_order": 0.67, "charge": -0.84, "hydrogen_bonds_accepted": 1, "angle_from_the_leaving_atom": 120}, {"atoms": "Si2–O3", "group": "OH₂", "length_ang": 2.065, "bond_order": 0.31, "charge": -0.72, "hydrogen_bonds_accepted": 0, "angle_from_the_leaving_atom": 87}, {"atoms": "Si2–Ge4", "group": "GeH₃", "length_ang": 2.4, "bond_order": 0.91, "charge": 0.16, "angle_from_the_leaving_atom": 123}, {"atoms": "Si2–O7", "group": "O(O)", "length_ang": 1.767, "bond_order": 0.58, "charge": -0.57, "hydrogen_bonds_accepted": 0, "angle_from_the_leaving_atom": 87}]}, {"point": "saddle 2", "what": "Between the two ends of its descents, Ge5–O7 forms, Si2–Ge5 breaks, O6–O7 breaks and H13 moves from O3 to O6.", "unstable_mode_per_cm": "422i", "that_mode_mostly_changes": ["O6–O7", "Ge5–O7"], "free_energy_at_25_C_kJ_per_mol": {"ωB97M-V": 95.3, "PBE0-D3(BJ)": 78.8, "r²SCAN-D4": 50.8, "LC-ωPBE-D3(BJ)": 109.9, "ωB97M-V in C-PCM": 95.1}, "energy_without_thermal_terms_by_ωB97M-V_kJ_per_mol": 41.2, "centre": "Si2", "centre's_charge": 1.25, "centre's_neighbours": [{"atoms": "Si2–Ge5", "group": "GeH₃, which leaves", "length_ang": 2.511, "bond_order": 0.67, "charge": 0.13}, {"atoms": "Si2–O1", "group": "OH", "length_ang": 1.678, "bond_order": 0.68, "charge": -0.87, "hydrogen_bonds_accepted": 1, "angle_from_the_leaving_atom": 96}, {"atoms": "Si2–O3", "group": "OH₂", "length_ang": 1.89, "bond_order": 0.4, "charge": -0.7, "hydrogen_bonds_accepted": 0, "angle_from_the_leaving_atom": 164}, {"atoms": "Si2–Ge4", "group": "GeH₃", "length_ang": 2.406, "bond_order": 0.87, "charge": 0.13, "angle_from_the_leaving_atom": 97}, {"atoms": "Si2–O7", "group": "O(O)", "length_ang": 1.695, "bond_order": 0.71, "charge": -0.56, "hydrogen_bonds_accepted": 0, "angle_from_the_leaving_atom": 75}], "other_changing_bonds": [{"atoms": "Ge5–O7", "length_ang": 2.641, "bond_order": 0.13}, {"atoms": "O6–O7", "length_ang": 1.618, "bond_order": 0.82}]}, {"point": "the products' complex", "molecules": "Ge₂SiH₈O₃ + Cl⁻ + H₃O⁺ + 3 H₂O", "free_energy_at_25_C_kJ_per_mol": {"ωB97M-V": -469.5, "PBE0-D3(BJ)": -454.7, "r²SCAN-D4": -466.7, "LC-ωPBE-D3(BJ)": -465.4, "ωB97M-V in C-PCM": -470.0}, "energy_without_thermal_terms_by_ωB97M-V_kJ_per_mol": -529.9, "centre": "Si2", "centre's_charge": 1.55, "centre's_neighbours": [{"atoms": "Si2–Ge5", "group": "GeH₃(O), which leaves", "length_ang": 3.196, "bond_order": 0, "charge": 0.82}, {"atoms": "Si2–O1", "group": "OH", "length_ang": 1.639, "bond_order": 0.79, "charge": -0.92, "hydrogen_bonds_accepted": 0}, {"atoms": "Si2–O3", "group": "OH", "length_ang": 1.652, "bond_order": 0.73, "charge": -0.9, "hydrogen_bonds_accepted": 1}, {"atoms": "Si2–Ge4", "group": "GeH₃", "length_ang": 2.381, "bond_order": 0.89, "charge": 0.14}, {"atoms": "Si2–O7", "group": "O(Ge)", "length_ang": 1.642, "bond_order": 0.74, "charge": -0.96, "hydrogen_bonds_accepted": 1}]}], "barrier": {"at_25_C_kJ_per_mol": {"ωB97M-V": 95.3, "PBE0-D3(BJ)": 78.8, "r²SCAN-D4": 50.8, "LC-ωPBE-D3(BJ)": 109.9, "ωB97M-V in C-PCM": 95.1}, "range_over_the_methods_kJ_per_mol": 59.1, "that_range_as_percent_of_ωB97M-V's_barrier": 62, "by_ωB97M-V_it_runs": "from the separate reactants to saddle 2", "its_parts_by_ωB97M-V_kJ_per_mol": {"energy_in_a_vacuum": 20.8, "the_continuum": 20.3, "zero_point_energy": -2.0, "thermal_enthalpy": -0.9, "minus_T_times_entropy": 57.0}, "the_same_rise_by_the_structures'_B3LYP-D4_kJ_per_mol": 76.3}, "rates": [{"celsius": 25, "barrier_by_ωB97M-V_kJ_per_mol": 95.3, "log10_of_the_rate_per_second_with_1_mol_per_L_of_etchant_with_its_parts_together": {"ωB97M-V": -3.9, "PBE0-D3(BJ)": -1.0, "r²SCAN-D4": 3.9, "LC-ωPBE-D3(BJ)": -6.5, "ωB97M-V in C-PCM": -3.9}}, {"celsius": 80, "barrier_by_ωB97M-V_kJ_per_mol": 106.3, "log10_of_the_rate_per_second_with_1_mol_per_L_of_etchant_with_its_parts_together": {"ωB97M-V": -2.9, "PBE0-D3(BJ)": -0.4, "r²SCAN-D4": 3.7, "LC-ωPBE-D3(BJ)": -5.0, "ωB97M-V in C-PCM": -2.8}}], "net_reaction": {"about": "That bond's reaction with the neutral reagent, between separate molecules in the continuum with no explicit water, each at 1 mol/L but for water, which is pure. The path's own products may differ from these, as by taking up water. Against eight measured equilibria, ωB97M-V's net reactions are 28 kJ/mol (109%) too favourable for the four in which HF replaces a borate's OH, and 6 (47%) off on average for the rest.", "smiles": "OO + O[Si](O)([GeH3])[GeH3] >> O + O[Si](O)([GeH3])[O][GeH3]", "free_energy_at_25_C_kJ_per_mol": {"ωB97M-V": -470.1, "PBE0-D3(BJ)": -449.2, "r²SCAN-D4": -461.9, "LC-ωPBE-D3(BJ)": -463.4, "CCSD(T)": -476.9, "ωB97M-V in C-PCM": -467.3}, "energy_without_thermal_terms_by_ωB97M-V_kJ_per_mol": -485.3}, "other_saddles_or_held_points": {"about": "These are the structures' own B3LYP-D4 energies, with no thermal terms, above the reactants' complex. None is on the paths above.", "list": [{"between": ["the reactants' complex", "an adduct"], "is_a_saddle": true, "energy_kJ_per_mol": 89.2, "changing_bonds_ang": ["Si–O 2.03", "O–H 1.21", "O–H 1.22"]}, {"between": ["the products' complex", "an adduct"], "is_a_saddle": true, "energy_kJ_per_mol": 93.2, "changing_bonds_ang": ["Si–Ge 2.49", "Si–O 1.78", "Ge–O 2.67", "O–O 1.62", "O–H 1.52", "O–H 1.04"]}, {"between": ["the products' complex", "a side reaction's product"], "is_a_saddle": true, "energy_kJ_per_mol": 96.0, "changing_bonds_ang": ["Si–O 1.94", "Si–Ge 2.48", "O–H 1.02", "Ge–O 2.59", "O–O 1.66", "O–H 1.30", "O–H 1.56", "O–H 1.13"]}, {"between": ["the reactants' complex", "the products' complex"], "is_a_saddle": true, "energy_kJ_per_mol": 96.7, "changing_bonds_ang": ["Si–Ge 2.50", "Si–O 2.02", "Ge–O 2.67", "O–O 1.67", "O–H 1.53", "O–H 1.02", "O–H 1.03"]}, {"between": ["intermediate 1", "an adduct"], "is_a_saddle": true, "energy_kJ_per_mol": 99.9, "changing_bonds_ang": ["O–H 1.29", "Cl–H 1.49"]}]}, "starts_in_the_search": 8014, "series": ["Si–GeH₃, with OH or GeH₃ on the centre, in which what changes is the number of GeH₃ groups on the centre", "Si(GeH₃)–GeH₃, with H or OH on the centre, in which what changes is the number of OH groups on the centre", "Si(GeH₃)–GeH₃, with OH or F on the centre, in which what changes is the number of F groups on the centre", "M(OH)₂ with two M′H₃ groups, one of which leaves, in which what changes is the elements M and M′", "Si(GeH₃)(OH)₂–GeH₃ with each etchant"], "structures_ang": {"the separate cluster": ["O -1.335 -1.035 1.150", "Si -0.541 0.064 0.185", "O -1.574 1.255 -0.349", "Ge 1.015 1.164 1.622", "Ge 0.428 -1.064 -1.697", "H -1.884 -1.717 0.731", "H -2.167 1.060 -1.092", "H 0.290 1.842 2.804", "H 2.030 0.153 2.190", "H 1.793 2.245 0.845", "H 1.190 -0.071 -2.600", "H 1.421 -2.152 -1.238", "H -0.665 -1.744 -2.552"], "the reactants' complex": ["O -0.852 -0.044 1.041", "Si 0.788 -0.351 1.067", "O 1.573 0.468 -0.148", "Ge 1.153 -2.662 0.565", "Ge 1.534 0.413 3.208", "O -1.376 2.672 -0.737", "O -1.929 2.387 0.559", "Cl 1.447 3.490 -0.080", "O 0.939 0.017 -2.735", "O -2.274 -1.424 -0.833", "O -1.478 0.598 -2.312", "H -1.408 -0.586 0.427", "H 1.285 0.116 -1.810", "H 0.505 -3.570 1.629", "H 2.659 -2.989 0.501", "H 0.526 -3.006 -0.805", "H 3.074 0.404 3.287", "H 0.989 -0.503 4.324", "H 1.041 1.849 3.482", "H 1.591 1.467 -0.110", "H -1.535 1.499 0.781", "H -0.440 2.986 -0.539", "H 1.054 -0.920 -2.960", "H -0.488 0.344 -2.537", "H -1.861 -2.271 -1.071", "H -3.221 -1.608 -0.721", "H -1.854 -0.177 -1.790", "H -1.443 1.400 -1.686"], "saddle 1": ["O -1.287 -0.442 -0.898", "Si -0.208 -0.073 0.326", "O 0.543 -1.857 -0.042", "Ge -0.658 -0.802 2.561", "Ge 1.876 0.965 -0.283", "O -2.250 1.665 1.173", "O -0.898 1.648 0.645", "Cl -3.385 1.743 -1.735", "O -0.978 3.393 -1.027", "O 2.878 -2.455 1.018", "O 0.054 -2.117 -2.657", "H -1.926 0.246 -1.190", "H 1.432 -2.101 0.362", "H 0.483 -1.713 3.067", "H -1.958 -1.636 2.616", "H -0.800 0.367 3.558", "H 1.810 2.502 -0.412", "H 2.960 0.632 0.765", "H 2.353 0.393 -1.636", "H -2.804 1.667 0.347", "H -0.211 3.348 -1.627", "H 0.536 -2.120 -1.003", "H -1.769 3.032 -1.527", "H -0.845 2.590 -0.202", "H 2.768 -2.827 1.908", "H 3.341 -1.612 1.159", "H -0.408 -2.928 -2.921", "H -0.650 -1.508 -2.345"], "intermediate 1": ["O -1.366 0.136 0.282", "Si -0.391 -1.215 0.640", "O 1.182 0.086 0.322", "Ge 0.426 -2.434 -1.259", "Ge 0.465 -1.528 2.869", "O -2.676 -2.456 -0.013", "O -1.722 -2.289 1.083", "Cl 1.535 2.454 2.252", "O -0.102 3.423 -1.692", "O 1.266 1.108 -2.185", "O -0.912 2.641 0.576", "H -2.318 -0.047 0.328", "H 1.336 0.826 0.971", "H 1.960 -2.606 -1.206", "H 0.100 -1.720 -2.592", "H -0.196 -3.847 -1.332", "H -0.260 -0.594 3.864", "H 0.239 -2.977 3.352", "H 1.976 -1.233 2.966", "H -2.502 -3.373 -0.292", "H 0.385 2.623 -2.008", "H -0.613 3.000 -0.355", "H -0.820 3.566 -2.330", "H 1.233 0.495 -0.585", "H 0.829 0.448 -2.750", "H 2.164 1.193 -2.543", "H -0.097 2.672 1.183", "H -1.121 1.646 0.452"], "saddle 2": ["O -0.890 0.231 0.700", "Si 0.130 -1.070 0.411", "O -0.299 -1.187 -1.426", "Ge 2.386 -0.414 -0.102", "Ge 0.528 -1.606 2.832", "O -1.133 -3.389 -0.656", "O -0.470 -2.642 0.616", "Cl -0.983 1.131 -3.220", "O 0.918 2.849 -1.463", "O -2.980 0.719 -0.842", "O 0.079 2.568 0.863", "H -1.702 0.387 0.126", "H -0.857 -1.995 -1.586", "H 2.916 0.565 0.968", "H 2.556 0.258 -1.485", "H 3.305 -1.657 -0.073", "H 1.063 -0.307 3.506", "H -0.726 -2.016 3.645", "H 1.605 -2.690 3.094", "H -2.042 -3.467 -0.315", "H 0.322 2.312 -2.049", "H 1.790 2.428 -1.544", "H 0.472 2.709 -0.121", "H -0.539 -0.417 -2.027", "H -3.447 1.520 -0.556", "H -2.513 0.974 -1.671", "H 0.820 2.596 1.495", "H -0.312 1.609 0.877"], "the products' complex": ["O -0.167 -1.165 -1.637", "Si -0.868 0.092 -0.852", "O -1.197 -0.308 0.717", "Ge -2.836 0.715 -2.040", "Ge 0.067 3.057 -0.116", "O 0.829 0.219 2.453", "O 0.184 1.351 -0.790", "Cl 1.247 -3.420 -0.007", "O 2.798 0.564 -0.945", "O -1.565 -2.876 1.317", "O 2.605 -0.959 1.077", "H 0.320 -1.864 -1.135", "H 0.019 0.066 1.902", "H -3.904 -0.398 -1.975", "H -3.449 1.995 -1.434", "H -2.532 0.996 -3.526", "H -0.318 3.946 -1.305", "H 1.474 3.336 0.418", "H -1.007 3.023 0.978", "H 0.650 -0.202 3.309", "H 1.875 0.921 -0.979", "H 3.368 1.332 -0.783", "H 1.901 -0.495 1.687", "H -1.446 -1.252 0.931", "H -2.255 -3.335 0.813", "H -0.715 -3.196 0.934", "H 2.180 -1.808 0.735", "H 2.742 -0.337 0.256"]}, "run_times": ["search by a learned potential (OrbMol-v2) plus a model of solvation (28 atoms): 1,190 s on 32 vCPUs (AMD EPYC).", "convergence of saddles, with the descents to their ends, by B3LYP-D4 in C-PCM water, in PySCF, 7 runs (28 atoms): 779 to 4,196 s each on 16 vCPUs (AMD EPYC, Intel Xeon).", "relaxation of the lowest candidates by B3LYP-D4 in C-PCM water, in PySCF, 3 runs (28 atoms): 536 to 596 s each on 16 vCPUs (AMD EPYC, Intel Xeon).", "vibrations by B3LYP-D4 in C-PCM water, in PySCF, 5 runs (28 atoms): 627 to 937 s each on 32 vCPUs (AMD EPYC, Intel Xeon).", "def2-TZVPD single points in PySCF, in four functionals in SMD water, and in ωB97M-V also in C-PCM and a vacuum, 8 runs (28 atoms): 755 to 1,014 s each on 8 vCPUs (AMD EPYC, Intel Xeon).", "search by a learned potential (OrbMol-v2) plus a model of solvation, 3 runs (13 to 15 atoms): 92 to 351 s each on 16 vCPUs (AMD EPYC, Intel Xeon).", "relaxation of the lowest candidates by B3LYP-D4 in C-PCM water, in PySCF, 5 runs (3 to 15 atoms): 17 to 197 s each on 4 vCPUs (AMD EPYC).", "vibrations by B3LYP-D4 in C-PCM water, in PySCF, 2 runs (13 to 14 atoms): 135 to 293 s each on 16 vCPUs (AMD EPYC, Intel Xeon).", "vibrations by B3LYP-D4 in C-PCM water, in PySCF, 3 runs (3 to 15 atoms): 7 to 344 s each on 4 vCPUs (AMD EPYC).", "search by a learned potential (OrbMol-v2) plus a model of solvation, 2 runs (3 to 4 atoms): 10 to 60 s each on 4 vCPUs (AMD EPYC).", "def2-TZVPD single points in PySCF, in four functionals in SMD water, and in ωB97M-V also in C-PCM and a vacuum, 5 runs (3 to 15 atoms): 18 to 231 s each on 4 vCPUs (AMD EPYC, Intel Xeon)."]}